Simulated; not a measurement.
{"formula": "NbIrTe4", "space_group": "Pmn2_1", "property": "electric field gradients and quadrupole couplings", "method": {"name": "r²SCAN+rVV10", "program": "dft", "known_error": "These runs use's own PAW data, which differ from the ground state's."}, "notes": ["The gradients are for atoms at rest. Vzz is the tensor's principal value of largest size. A coupling is the size of eQVzz/h, for the isotope's tabulated quadrupole moment Q (Stone, IAEA, INDC(NDS)-0833, 2021). A site's number counts its element's sites in the structure's order.", "Spin–orbit coupling is left out, which can move the gradients at and beside Ir and Te. In our tests it moved some heavy elements' by next to nothing, and Bi's in Bi₂Se₃ by over half."], "caution": "Some of these results are doubtful; see the notes after them.", "values": {"sites": {"Ir1": {"Vzz_1e21_V_per_m2": 10.1, "asymmetry": 0.18, "Vzz_axis": "at 68° to its shortest bond (to Te)", "isotope": "191Ir", "quadrupole_coupling_size_MHz": 199, "highest_NQR_line_MHz": 99.9}, "Ir2": {"Vzz_1e21_V_per_m2": 12.3, "asymmetry": 0.23, "Vzz_axis": "at 71° to its shortest bond (to Te)", "isotope": "191Ir", "quadrupole_coupling_size_MHz": 242, "highest_NQR_line_MHz": 122}, "Nb1": {"Vzz_1e21_V_per_m2": -7.74, "asymmetry": 0.67, "isotope": "93Nb", "quadrupole_coupling_size_MHz": 59.9, "highest_NQR_line_MHz": 9.61}, "Nb2": {"Vzz_1e21_V_per_m2": -7.97, "asymmetry": 0.71, "isotope": "93Nb", "quadrupole_coupling_size_MHz": 61.7, "highest_NQR_line_MHz": 9.85}, "Te1": {"Vzz_1e21_V_per_m2": -18.2, "asymmetry": 0.41}, "Te2": {"Vzz_1e21_V_per_m2": 30.3, "asymmetry": 0.47}, "Te3": {"Vzz_1e21_V_per_m2": 12.4, "asymmetry": 0.59}, "Te4": {"Vzz_1e21_V_per_m2": 29.8, "asymmetry": 0.4}, "Te5": {"Vzz_1e21_V_per_m2": 13.5, "asymmetry": 0.84}, "Te6": {"Vzz_1e21_V_per_m2": -33.9, "asymmetry": 0.27}, "Te7": {"Vzz_1e21_V_per_m2": -18.5, "asymmetry": 0.48}, "Te8": {"Vzz_1e21_V_per_m2": -33.5, "asymmetry": 0.29}}}, "structure": {"cell": {"a": 3.799, "b": 12.605, "c": 13.333}, "sites": [["Ir", "2a", 0, 0.0348, 0], ["Ir", "2a", 0, 0.2525, 0.4929], ["Nb", "2a", 0, 0.5549, 0.0047], ["Nb", "2a", 0, 0.7697, 0.4915], ["Te", "2a", 0, 0.0642, 0.3972], ["Te", "2a", 0, 0.1758, 0.8494], ["Te", "2a", 0, 0.3502, 0.1072], ["Te", "2a", 0, 0.391, 0.6468], ["Te", "2a", 0, 0.5655, 0.3916], ["Te", "2a", 0, 0.6946, 0.8563], ["Te", "2a", 0, 0.8466, 0.0949], ["Te", "2a", 0, 0.9135, 0.6365]], "relaxed_in": "r²SCAN+rVV10", "starting_structure": "a calculated one from the Materials Project"}, "ground_state": {"method": "r²SCAN+rVV10", "program": "dft", "energy_above_hull_meV_per_atom": 0, "magnetic_order": "none"}, "notes_on_the_results": {"notes": ["By Löwdin's projections in the DFT code, Ir1's d orbitals hold 8.06 electrons, and dxy + dx²−y² − (dxz + dyz)/2 − dz² is +0.08, with z along the axis of Vzz; Ir2's d orbitals hold 8.06 electrons, and dxy + dx²−y² − (dxz + dyz)/2 − dz² is +0.09, with z along the axis of Vzz. These counts move charge from anions to cations, so they compare only between sites with like neighbours, and to about 0.03 electron. A positive imbalance makes Vzz more positive, but uneven p orbitals, which aren't counted, often outweigh it.", "The gradient at Ir1 and Ir2 is less sure than the known error says.", "At Nb1, Nb2, Te1, Te2, Te3, Te4, Te5, Te6, Te7 and Te8, a coarser mesh of k-points may change the gradient by up to a quarter, or by 0.04 × 10²¹ V/m² where it is small.", "Where the asymmetry is near 1, Vzz's sign and axis say little."]}, "run_times": {"this_property": ["r²SCAN+rVV10 single point with electric field gradients (24 atoms, 312 k-points): 2.3 min on 16 vCPUs (Intel Xeon).", "r²SCAN+rVV10 single point with electric field gradients on a coarser k-mesh as a check (24 atoms, 144 k-points): 7.0 min on 4 vCPUs (Intel Xeon).", "r²SCAN+rVV10 single point (24 atoms, 144 k-points): 1.9 min on 16 vCPUs (AMD EPYC).", "Together these used 96 vCPU-minutes."]}}